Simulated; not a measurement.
{"formula": "Ca2CrN2", "space_group": "C2/m", "property": "dielectric response", "method": {"name": "PBEsol+U (U = 2.8 eV on Cr) perturbation theory, at 0 K", "program": "dft", "known_error": "In our tests of PBEsol on magnetic insulators, nearly all with a U, the electronic permittivity was typically 17% above the measured one (17 crystals, whose mean errors ran from 5 to 40%), and the static one typically 15% off, mostly too high, and at worst by about 43% (19, many measured at room temperature)."}, "notes": ["HSE06, or a U, can also open a gap in a crystal that is really a metal, and an insulator's response then doesn't apply to it.", "The remaining notes are on the crystal's structure and ground state.", "r²SCAN can give a metal moments that are too large, or that the real one lacks, and can choose the wrong order.", "r²SCAN puts the magnetic metals Cr, Fe and Co too low in energy beside many of their compounds, so this crystal's energy above the hull may be too high."], "caution": "Some of these results are doubtful; see the notes after them.", "structure": {"cell": {"a": 10.91, "b": 5.001, "c": 6.526, "beta": 119.14}, "sites": [["Ca", "4i", 0.0317, 0, 0.2732], ["Ca", "4i", 0.3226, 0, 0.8818], ["Cr", "4i", 0.3671, 0, 0.3704], ["N", "4i", 0.1951, 0, 0.1331], ["N", "4i", 0.4894, 0, 0.7057]], "relaxed_in": "r²SCAN", "starting_structure": "a calculated one from the Alexandria database"}, "values": {"static_permittivity": null, "electronic_permittivity": null, "ionic_permittivity": null, "refractive_index": null, "principal_refractive_indices": null, "birefringence": null, "reflectance_below_the_gap": null, "electronic_polarisability_Å3_per_formula_unit": null, "static_permittivity_tensor": null, "electronic_permittivity_tensor": null, "born_charges_e": null, "infrared_active_frequencies_cm-1": null, "permittivity_that_each_adds": null, "other_optical_frequencies_cm-1": null, "highest_polar_longitudinal_frequency_cm-1": null}, "ground_state": {"method": "r²SCAN", "program": "dft", "energy_above_hull_meV_per_atom": 117, "magnetic_order": "antiferromagnetic"}, "notes_on_the_results": {"notes": ["No permittivity is given. In r²SCAN the gap is under 0.3 eV, so the crystal was relaxed again in PBEsol+U, with a U of 2.8 eV on Cr. These results are for that crystal, and the structure that is given is the one from which it began. The new cell is 1.8% smaller. In PBEsol+U the crystal has no gap, so it screens a steady field completely.", "The crystal has no gap in r²SCAN, and a separate run found one of 0.39 eV in HSE06.", "The remaining notes are on the crystal's structure and ground state.", "The ground state's bands, in r²SCAN, touch or overlap only slightly, and that functional can close a real gap."]}, "run_times": {"this_property": ["r²SCAN+U single point, 10 runs (10 atoms, spin-polarised): from 9 s (36 k-points, light settings) to 22 s (60 k-points) on 4 vCPUs (Intel Xeon), summing to 2.1 min.", "r²SCAN+U single point (10 atoms, 576 k-points, spin-polarised): 45 s on 16 vCPUs (Intel Xeon).", "r²SCAN+U search for the lowest filling of the orbitals, 2 runs (10 atoms, 3×3×3 k-mesh, spin-polarised, light settings): 13 to 84 s each on 4 vCPUs (Intel Xeon).", "r²SCAN+U relaxation (10 atoms, 240 k-points, spin-polarised, 6 steps): 37 s on 16 vCPUs (Intel Xeon).", "PBEsol+U single point, 8 runs (10 atoms, spin-polarised): from 7 s (36 k-points, light settings) to 15 s (60 k-points) on 4 vCPUs (Intel Xeon), summing to 87 s.", "PBEsol+U single point (10 atoms, 576 k-points, spin-polarised): 31 s on 16 vCPUs (Intel Xeon).", "PBEsol+U search for the lowest filling of the orbitals, 2 runs (10 atoms, 3×3×3 k-mesh, spin-polarised, light settings): 14 to 43 s each on 4 vCPUs (Intel Xeon).", "PBEsol+U relaxation (10 atoms, 240 k-points, spin-polarised, 6 steps): 48 s on 16 vCPUs (Intel Xeon).", "PBEsol+U single point with band energies, 2 runs (10 atoms, 576 k-points, spin-polarised): 39 s (bands at 10 k-points) and 65 s (bands at 396 k-points) on 16 vCPUs (Intel Xeon).", "Together these used 95 vCPU-minutes."]}}